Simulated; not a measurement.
{"formula": "Sr2CaTi3O9", "space_group": "P4/mmm", "property": "lattice thermal conductivity", "of": {"temperature_K": 300}, "method": {"name": "harmonic phonons by finite displacements in r²SCAN", "program": "Our DFT code for the forces and phonopy 4.13 for the interpolation, with our own scripts for the force constants and sums", "known_error": "In our tests of r²SCAN, 11 of 136 crystals with a measured structure had an imaginary mode, and in 7 crystals whose lowest mode was at 20i to 73i cm⁻¹, VASP's lay within 9 cm⁻¹ of it."}, "notes": ["The remaining notes are on the crystal's structure and ground state.", "The gap in r²SCAN is typically 20 to 30% too narrow, by our tests."], "caution": "Some of these results are doubtful; see the notes after them.", "values": {"conductivity_W_per_m_K": null}, "structure": {"cell": {"a": 3.889, "c": 11.664}, "sites": [["Sr", "2g", 0, 0, 0.3318], ["Ca", "1a", 0, 0, 0], ["Ti", "1d", 0.5, 0.5, 0.5], ["Ti", "2h", 0.5, 0.5, 0.1638], ["O", "1c", 0.5, 0.5, 0], ["O", "2e", 0, 0.5, 0.5], ["O", "2h", 0.5, 0.5, 0.3321], ["O", "4i", 0, 0.5, 0.1622]], "relaxed_in": "r²SCAN", "starting_structure": "a calculated one from the Materials Project"}, "ground_state": {"method": "r²SCAN", "program": "our DFT code", "energy_above_hull_meV_per_atom": 23, "magnetic_order": "none"}, "notes_on_the_results": {"notes": ["No conductivity was calculated, since the Boltzmann equation needs every phonon to be real.", "There are imaginary modes at 8 of the 8 wavevectors that were calculated. The lowest calculated mode is 145i cm⁻¹ at A. It has 100% of its kinetic energy on O, and moves the atoms mostly perpendicular to c. O moves furthest. So the crystal would distort at 0 K, unless zero-point motion prevents it. Heat can make such a structure stable, which harmonic phonons can't show.", "The remaining notes are on the crystal's structure and ground state.", "Another structure of this formula, one from the Materials Project in space group Pm, lies 11 meV per atom below the crystal."]}, "run_times": {"this_property": ["Our DFT code, r²SCAN single point (15 atoms, 128 k-points): 27 s on 4 vCPUs (Intel Xeon).", "Our DFT code, r²SCAN single point, 64 runs: from 6 s (15 atoms, 128 k-points) to 2.7 min (60 atoms, 32 k-points) on 16 vCPUs, summing to 44 min.", "Our DFT code, r²SCAN DFPT permittivity and Born charges with their ground state (15 atoms, 100 k-points, further k-points of its own for the field's response): 19 s on 16 vCPUs (Intel Xeon).", "phonopy, phonon spectrum and thermal properties from given force constants (15 atoms): 4 s on 4 vCPUs (Intel Xeon).", "phonopy, phonon density of states from given force constants (15 atoms): 2 s on 4 vCPUs (Intel Xeon).", "Together these used 12 vCPU-hours."]}}